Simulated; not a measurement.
{"formula": "Ta2O3(TeO3)2", "space_group": "P2_1/c", "property": "point defect", "of": {"defect": "V on Ta's site", "site": ["Ta", "4e", 0.3671, 0.0042, 0.5986]}, "method": {"name": "HSE06 supercell at one k-point, with the atoms held where r²SCAN left them after a search in PBEsol, and corrected for its size", "program": "VASP 6.6.1, with our DFT code for the band gap and the permittivities, and pydefect 0.10.1 for the correction", "known_error": "Twelve levels of V to Ni in five semiconductors, none an oxide or halide, lay 0.2 eV too near the valence band on average and up to 0.75; it binds localised holes less deeply than our study in r²SCAN, by up to 2 eV in the widest gaps."}, "notes": ["An electron that might trap itself beside it wasn't sought. This V has no valence electron left to give once the defect's charge is 0, so at +2 the further holes are on the host's atoms. Only the nearest neighbours are listed, so longer bonds may be left out.", "The remaining notes are on the crystal's structure and ground state.", "In a wide-gap oxide of Ti, V, Nb, Ta, Mo or W, the gap in r²SCAN is typically 0 to 15% below the measured edge of absorption, by our tests."], "caution": "Some of these results are doubtful; see the notes after them.", "values": {"host_band_gap_eV": 4.67, "stable_charges": [3, 2, 0, -1, -2, -4], "transition_levels": [{"charges": "+3/+2", "above_valence_band_eV": 0.89, "below_conduction_band_eV": 3.78}, {"charges": "+2/0", "above_valence_band_eV": 0.95, "below_conduction_band_eV": 3.73}, {"charges": "0/-1", "above_valence_band_eV": 2.28, "below_conduction_band_eV": 2.4}, {"charges": "-1/-2", "above_valence_band_eV": 3.07, "below_conduction_band_eV": 1.61}, {"charges": "-2/-4", "above_valence_band_eV": 4.49, "below_conduction_band_eV": 0.18}]}, "structure": {"cell": {"a": 7.155, "b": 7.557, "c": 14.731, "beta": 102.78}, "sites": [["Ta", "4e", 0.0538, 0.2011, 0.9329], ["Ta", "4e", 0.3671, 0.0042, 0.5986], ["Te", "4e", 0.1292, 0.6367, 0.8162], ["Te", "4e", 0.461, 0.064, 0.8338], ["O", "2a", 0, 0, 0], ["O", "2d", 0.5, 0, 0.5], ["O", "4e", 0.0946, 0.5923, 0.6886], ["O", "4e", 0.1142, 0.0977, 0.3531], ["O", "4e", 0.1751, 0.6705, 0.0526], ["O", "4e", 0.2076, 0.196, 0.5439], ["O", "4e", 0.2771, 0.0487, 0.7202], ["O", "4e", 0.2845, 0.065, 0.9104], ["O", "4e", 0.3986, 0.657, 0.8327], ["O", "4e", 0.4803, 0.1914, 0.3284]], "relaxed_in": "r²SCAN", "starting_structure": "a measured one from the Crystallography Open Database"}, "ground_state": {"method": "r²SCAN", "program": "our DFT code", "energy_above_hull_meV_per_atom": 0, "magnetic_order": "none"}, "notes_on_the_results": {"notes": ["Charges from +4 to −4 were calculated, in a supercell of 104 atoms whose images lie 10.4 Å apart. There, at one mean-value k-point, away from Γ, VASP relaxed 48 defect structures with PBEsol, and then, with r²SCAN, the best at each charge that the defect held. A relaxation stops, often at its first step in the second functional, once it is predicted to gain under 4 meV more in the first or 8 meV in the second, and that gain is counted. One that runs out of steps may have up to 50 meV left. The size correction (after Kumagai and Oba) uses a static permittivity of 20 to 27 by axis. Of two sites it is on the one that is lowest at a charge of 0, by 0.34 eV in PBEsol. Its other charges were started only there, and on another site its levels may differ.", "VASP then ran HSE06 on nine of the defect's structures and on the perfect cell, with the atoms held. Those are the states that were stable in r²SCAN or might become so, with any other spin that lay lowest in PBEsol but that neither of the two could hold, and the hybrid hasn't tested any other charge. The valence-band top is the perfect cell's highest level, moved by r²SCAN's step from its k-point to the true top, and the gap of 4.7 eV is HSE06's by our DFT code. These values leave out spin–orbit coupling, which narrows the ground state's gap by 0.10 eV.", "As the Fermi level rises through the gap, the defect's charge goes from +3 to +2, then 0, then −1, then −2, then −4. (+3/+2) lies 0.89 eV above the valence-band top and 3.78 eV below the conduction-band bottom. (+2/0) lies 0.95 eV above the valence-band top and 3.73 eV below the conduction-band bottom. It takes more than one electron at once (negative U), and there the charge +1 lies 0.27 eV higher. (0/−1) lies 2.28 eV above the valence-band top and 2.40 eV below the conduction-band bottom. (−1/−2) lies 3.07 eV above the valence-band top and 1.61 eV below the conduction-band bottom. (−2/−4) lies 4.49 eV above the valence-band top and 0.18 eV below the conduction-band bottom. It takes more than one electron at once (negative U), and there the charge −3 lies 0.47 eV higher.", "Counting from the valence-band top, the study from r²SCAN's energies, in the same gap, has (+3/+1) at 0.78 eV; (+1/0) at 0.97 eV; (0/−1) at 2.81 eV; (−1/−2) at 3.34 eV; (−2/−4) at 4.38 eV. That study's energy at a charge of +1 isn't plain r²SCAN's, whose self-interaction tends to spread a carrier. The trapped hole's energy is taken from its orbital, as calculated in the same structure without that carrier.", "At a charge of 0, it has 6 O at 1.73 to 2.22 Å, where Ta had 6 O at 1.90 to 2.10 Å. At a charge of −1, with one unpaired electron and 89% of the atoms' spin on one V, it has 6 O at 1.76 to 2.21 Å, where Ta had 6 O at 1.90 to 2.10 Å. At a charge of −2, with two unpaired electrons and 91% of the atoms' spin on one V, it has 6 O at 1.90 to 2.10 Å, where Ta had 6 O at 1.90 to 2.10 Å. At a charge of +2, it has 6 O at 1.67 to 2.18 Å, where Ta had 6 O at 1.90 to 2.10 Å, and lies 0.4 Å off the site, and one O atom has moved 0.8 Å off its site, and two O have formed a bond of 1.49 Å. At a charge of +3, with one unpaired electron and 90% of the atoms' spin on two O, it has 5 O at 1.67 to 2.06 Å, where Ta had 6 O at 1.90 to 2.10 Å (of which 1 O is now 2.15 Å away), and lies 0.6 Å off the site, and 2 O atoms have moved 0.7 to 0.8 Å off their sites, and two O have formed a bond of 1.34 Å.", "At a charge of +3, HSE06 leaves a force of 1.3 eV/Å, net of any in the perfect cell, on an atom, so that state might gain up to some tenths of an eV by relaxing. With self-interaction taken out, the study in r²SCAN traps a hole 0.97 eV from the valence-band top, at a charge of +1. Methods can differ by half an eV or more on such a carrier, even on one structure.", "Where V has a partly filled d or f shell, its levels are less sure, since its structures and spins come from semilocal functionals, and a hybrid too can misplace such a shell. That near the conduction-band bottom, and at so high a charge, (−2/−4) may not lie in the gap at all, given the error of the correction for the cell's size.", "In the study in r²SCAN, but for the move of the valence-band top to HSE06's, the last hole at a charge of +3 and +2 is bound hardly more deeply, if at all, than one that traps itself in the perfect crystal, which gains 0.71 eV with its self-interaction avoided. So it may belong or pass to the host, and those charges may not be stable. In the study in r²SCAN, the last electron at a charge of −4 is bound hardly more deeply, if at all, than one that traps itself in the perfect crystal, which gains 0.43 eV with its self-interaction avoided. So it may belong or pass to the host, and that charge may not be stable. In such a compound of Ta, HSE06's gap may be too wide as well as too narrow, and the levels' depths err with it."]}, "run_times": {"this_property": ["Our DFT code, r²SCAN single point (52 atoms, 18 k-points): 15 s on 16 vCPUs (Intel Xeon).", "Our DFT code, HSE06 single point with band energies (52 atoms, 8 k-points, bands at 2 k-points): 2.1 min on 32 vCPUs (AMD EPYC).", "Our DFT code, r²SCAN single point with band energies (52 atoms, 24 k-points, bands at 4 k-points): 11 s on 16 vCPUs (AMD EPYC).", "Our DFT code, r²SCAN DFPT Γ-point phonons, permittivity and Born charges with their ground state (52 atoms, 18 k-points, further k-points of its own for the field's response): 2.8 min on 16 vCPUs (AMD EPYC).", "pydefect, finite-size charge corrections, 67 runs: 1 to 8 s each on 4 vCPUs (AMD EPYC), summing to 2.8 min.", "Its runs, timed or not, include those on the perfect crystal, and the semilocal search for the defect's structures."]}}